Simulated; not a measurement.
{"formula": "KCdSb", "space_group": "P4/nmm", "property": "orbital make-up of the electronic states", "method": {"name": "r²SCAN+rVV10, with Löwdin's projections of the states", "program": "our DFT code", "known_error": "In our tests on 61 crystals, our DFT code and VASP agreed within 0.05 eV on a centre and 1 point on a share nine times in ten, but another choice of orbitals often changes a share by 10 to 60% of itself, and typically moves a centre by 0.1 eV, or by 0.3 for an early metal's d and 0.7 for a metal's p."}, "notes": ["Our DFT code projects the states on free atoms' orbitals, made orthogonal by Löwdin's method, and our own script averages over energy, so counts and shares are approximate.", "A shell's centre is the mean energy of the middle 80% of its filled states, over all its element's atoms, and its marks are the means around their 10% and 90% points. Its count includes its share of the bonds, so a formally empty shell has one too.", "In our tests against measurement (in arXiv:1505.05245 and arXiv:2007.11150), r²SCAN put the d states of Zn and Cd 1.6 to 3.2 eV too high.", "Energies are from the valence-band top, and states are counted down to −17 eV. A shell may have gaps between its marks, so its centre is a mean and needn't be a level. Weight in a distant band can pull a mark far out, and the centre too.", "The shares of the highest filled and the lowest empty state are means over any states that are degenerate with them. Those within 0.3 eV can differ, since a flatter band nearby can outweigh that state.", "These states are calculated without spin–orbit coupling, which would split Sb 5p, and could mix or swap the make-up of the band edges.", "The remaining notes are on the crystal's structure and ground state.", "A real form can lie above another if it is made at high pressure or temperature. DFT can also misrank two forms, as r²SCAN puts rutile above anatase, and hcp Co above bcc."], "caution": "Some of these results are doubtful; see the notes after them.", "values": {"filled_shells": {"K 3p": {"electrons_per_atom": 6.0, "centre_eV": -14.91, "lower_mark_eV": -15.0, "upper_mark_eV": -14.9}, "Cd 4d": {"electrons_per_atom": 10.0, "centre_eV": -9.05, "lower_mark_eV": -9.6, "upper_mark_eV": -8.6}, "Sb 5s": {"electrons_per_atom": 1.8, "centre_eV": -8.98, "lower_mark_eV": -10.0, "upper_mark_eV": -5.8}, "Sb 5p": {"electrons_per_atom": 4.6, "centre_eV": -1.98, "lower_mark_eV": -4.3, "upper_mark_eV": -0.7}}, "shares_within_0.3_eV_of_the_valence_band_top_percent": {"Sb 5p": 93, "Cd 4d": 2, "the rest": 4}, "shares_within_0.3_eV_of_the_conduction_band_bottom_percent": {"Sb 5p": 5, "the rest": 94}, "shares_of_the_highest_filled_state_percent": {"Sb 5p": 95, "Cd 4d": 3, "the rest": 2}, "shares_of_the_lowest_empty_state_percent": {"the rest": 100}}, "structure": {"origin_choice": 2, "cell": {"a": 4.786, "c": 8.218}, "sites": [["K", "2c", 0.25, 0.25, 0.3431], ["Cd", "2a", 0.75, 0.25, 0], ["Sb", "2c", 0.25, 0.25, 0.7877]], "relaxed_in": "r²SCAN+rVV10", "starting_structure": "a calculated one from the Materials Project"}, "ground_state": {"method": "r²SCAN+rVV10", "program": "our DFT code", "energy_above_hull_meV_per_atom": 6, "magnetic_order": "none"}, "notes_on_the_results": {"notes": ["The highest energy at which K 3p holds most of the states is −14.84 eV, and the next band begins 4.65 eV above that.", "The rest of the states lies in shells that aren't named, such as most elements' outer s, or in no orbital, as between the atoms. At the conduction-band bottom it is so large that the named shells are a poor description. Most metals' empty p shells aren't projected on, so their neighbours' counts and shares take in part of that weight.", "The remaining notes are on the crystal's structure and ground state.", "The crystal lies 6 meV per atom above another structure of this formula, one built by analogy with a form of NaCdSb, in space group Pnma.", "In r²SCAN+rVV10, a gap as narrow as this crystal's is often half the real one, or less."]}, "run_times": {"this_property": ["Our DFT code, r²SCAN+rVV10 single point with density of states (6 atoms, 320 k-points, 1,008-point k-mesh for the density of states): 10 s on 16 vCPUs (AMD EPYC)."]}}